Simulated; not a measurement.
{"material": "amorphous Si₇₀Al₁₆Zr₁₄ oxynitride with 38% N", "nominal_atomic_percent": {"Al": 6.12, "N": 23.46, "O": 38.28, "Si": 26.78, "Zr": 5.36}, "how_its_cells_were_made": "The learned potential PET-MAD-S 1.6 cooled 6 melts of about 102 atoms (starting temperature 4000 to 4100 K) at 87 to 91 K/ps, with its pressure corrected to DFT's, to 45% of their starting temperature, and then to 300 K in a few ps. VASP, in r²SCAN+rVV10 without spin, then relaxed each glass's atoms and volume at 0 K. Springs kept the hot anions from pairing. So fast a quench leaves more disorder than a real glass has, and the composition may really crystallise or unmix.", "cell": "Number 1 of 6. One cell's values scatter about the glass's.", "atoms_in_the_cell": {"Al": 6, "N": 24, "O": 39, "Si": 27, "Zr": 6}, "structure": {"method": "A learned potential's quench, last relaxed in r²SCAN+rVV10 by our DFT code.", "cubic_cell_side_angstrom": 10.812, "positions_angstrom": {"Al": [[6.29, 10.36, 6.68], [7.7, 5.4, 7.72], [2.24, 0.29, 0.34], [1.36, 3.54, 10.12], [2.93, 4.84, 2.53], [9.01, 7.4, 9.95]], "N": [[5.75, 5.01, 4.49], [2.39, 0.89, 2.15], [3.0, 0.49, 7.71], [6.62, 3.5, 1.33], [6.9, 0.16, 10.5], [0.03, 4.07, 8.87], [3.74, 3.42, 1.73], [3.21, 8.72, 8.25], [5.48, 7.79, 4.35], [1.01, 6.69, 8.16], [1.02, 10.53, 9.54], [9.69, 10.19, 0.72], [9.81, 8.85, 9.13], [3.88, 10.66, 10.34], [7.57, 6.44, 6.07], [3.31, 9.28, 3.22], [8.63, 4.31, 4.34], [2.79, 7.15, 10.56], [9.09, 6.37, 8.41], [1.8, 0.09, 5.06], [7.42, 3.81, 6.55], [0.4, 9.97, 3.28], [4.51, 10.06, 5.72], [4.44, 1.94, 4.08]], "O": [[10.11, 5.25, 2.25], [10.23, 3.49, 6.18], [1.48, 9.32, 0.93], [7.3, 9.03, 5.91], [1.7, 6.11, 1.96], [5.01, 1.01, 1.64], [6.68, 1.04, 5.72], [1.73, 4.41, 6.76], [5.22, 8.16, 1.05], [5.48, 7.76, 7.06], [9.26, 0.83, 9.36], [6.77, 6.55, 2.39], [7.55, 7.26, 10.76], [4.83, 5.17, 0.1], [2.71, 4.5, 4.24], [5.03, 2.39, 10.29], [7.53, 9.08, 1.77], [7.13, 2.24, 3.73], [4.85, 3.19, 7.06], [3.07, 6.73, 6.36], [9.16, 2.77, 1.82], [5.48, 10.41, 8.22], [5.9, 10.42, 3.64], [7.02, 1.92, 8.34], [9.82, 0.89, 5.06], [7.78, 0.83, 2.04], [10.41, 7.77, 1.84], [6.57, 4.57, 8.76], [0.83, 1.89, 7.56], [4.1, 6.23, 2.64], [2.6, 4.59, 9.74], [0.69, 3.67, 0.85], [10.56, 6.36, 10.57], [0.4, 3.27, 3.43], [0.5, 6.36, 5.52], [1.98, 1.9, 9.98], [4.29, 6.17, 8.57], [10.4, 9.35, 6.01], [7.88, 10.31, 7.78]], "Si": [[4.0, 7.38, 7.57], [6.29, 3.29, 7.8], [10.48, 3.59, 2.03], [4.74, 9.36, 4.16], [1.61, 6.09, 6.68], [7.32, 4.94, 5.21], [1.67, 1.01, 8.62], [6.42, 7.66, 5.76], [10.8, 9.36, 1.75], [10.61, 5.73, 8.89], [0.18, 6.33, 1.43], [7.95, 10.45, 1.02], [2.1, 10.49, 3.33], [6.76, 7.73, 1.26], [7.66, 0.6, 9.01], [5.14, 3.64, 0.64], [10.14, 10.36, 9.87], [3.64, 5.76, 9.98], [0.51, 3.46, 7.37], [5.24, 0.83, 0.03], [3.08, 10.77, 6.13], [5.95, 1.13, 4.22], [3.81, 1.86, 2.41], [0.07, 10.5, 4.91], [7.58, 2.46, 2.06], [5.54, 6.34, 3.43], [3.99, 10.2, 8.7]], "Zr": [[8.51, 2.39, 5.35], [3.36, 7.88, 1.57], [4.22, 3.72, 5.19], [1.56, 8.28, 9.42], [9.03, 8.56, 7.15], [10.55, 4.78, 4.55]]}}, "density": {"method": "The volume that VASP's r²SCAN+rVV10 gave after the learned potential's quench.", "known_error": "It was 4% from the measured density (root mean square) in 45 oxide glasses and dense films.", "g_per_cm3": 3.19}, "thermal_conductivity": {"method": "Calculated by the harmonic theory of Allen and Feldman, in r²SCAN+rVV10 without spin, by our plane-wave PAW DFT code. That relaxed the cell's atoms again at its volume, to 0.003 eV/Å, and found its force constants by perturbation theory, at 500 eV and Γ. They were interpolated to 4×4×4 wavevectors, with the long-ranged forces of the Born charges. A mode's diffusivity sums its couplings to the others by the heat flux, and we gave that sum's delta function a Gaussian's standard deviation of 1.6 meV, which is four spacings of the lower half of the modes. The modes have Bose–Einstein statistics, and the structure is frozen at every temperature. Anharmonicity, the long free paths of sound waves, any electrons' heat and a film's interfaces are left out.", "known_error": "It usually reads low, and it failed its check on films. For about 55 bulk oxide glasses at room temperature, it gave a median 0.8 of the measured value, and 0.65 to 1.1 for eight in ten. About a quarter of those were measured as diffusivities, which we multiplied by our own heat capacities. For 19 oxide and nitride films the median was 0.8 too, but that range was 0.5 to 1.6, and it predicted the changes between one laboratory's films no better than assuming none. In–Zn and In–Ga–Zn oxides read 0.45 to 0.75, and no oxide of Hf or Zr could be checked. Other temperatures are nearly unchecked, and the cold values can be much lower still, as Si₃N₄'s was at 100 K.", "at_300_k_w_per_m_k": 0.943, "along_x_y_and_z_at_300_k_w_per_m_k": [0.958, 0.966, 0.904], "by_temperature_w_per_m_k": {"100 K": 0.41, "150 K": 0.606, "200 K": 0.751, "250 K": 0.86, "300 K": 0.943, "400 K": 1.06, "500 K": 1.13, "600 K": 1.17}}, "dielectric_response": {"method": "Perturbation theory in r²SCAN+rVV10 by our DFT code, on a shifted 2×2×2 mesh, with the ions' part from the harmonic modes at Γ. One soft mode can dominate that part in a cell.", "known_error": "These weren't themselves checked against measurements. In 356 oxide cells both constants were a median 2% above those of a method in VASP, whose static constant erred by about 25% against measured oxides. That one was 1.6 to 1.8 times too high for five of nine films with much La or Zr, and only 0.4 to 0.6 of the four highest measured constants, those of Nb₂O₅, SrTa₂O₆, LaLuO₃ and a bismuth borate.", "electronic_dielectric_constant": 3.4, "static_dielectric_constant": 8.46, "mean_born_charges_e": {"Al": 2.77, "N": -2.35, "O": -1.95, "Si": 3.31, "Zr": 4.36}}, "run_times": ["r²SCAN+rVV10 relaxation, perturbation theory with a field and Allen–Feldman sums in our DFT code (102 atoms): 517 s on 16 vCPUs (AMD EPYC)."]}